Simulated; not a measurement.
{"formula": "MgZnSe2", "space_group": "P-4m2", "property": "a dopant's or impurity's charge states, levels and formation energy", "of": {"defect": "Y on Mg's site"}, "series": ["Guests on Mg's site in MgZnSe2 (P-4m2)", "Y on Mg's site in different crystals"], "results": {"r²SCAN+rVV10": {"method": {"name": "r²SCAN+rVV10 supercell at one k-point, searched from several starting structures in PBEsol, corrected for its size, and set against HSE06's band edges, with the energies of the states that are stable or nearly so from a larger supercell of 96 atoms", "program": "VASP 6.6.1 for the supercells and the alignment of the band edges, and our DFT code for the host's permittivities, gap in HSE06 and competing phases, with our own scripts for the search, the relaxations and the size correction", "known_error": "As it's run here, 16 levels of single donors were 0.12 eV from measured ones on average, or 39% of their mean depth. It gave no value for 4 more, which may be the harder ones. The tests of the method as it's run here weren't blind: the calculation, and our rules for which values count, were refined after results on those cases had been seen, though nothing was fitted to them. With earlier builds and no larger supercell, a blind test missed our pass mark on 20 donors, whose depths were 0.15 eV from measured ones on average (75% of the mean depth). Formation energies were checked only for 8 interstitial 3d metals in Si, and were 0.43 eV (16%) from measured ones on average, and mostly too low.", "formation_energies": "They are VASP's, all lowered by 0.03 eV, which is our DFT code's difference from it on single points at a charge of +1, each with its own elements. That is because VASP's PAW files here are lighter."}, "values": {"host_band_gap_in_HSE06_eV": 2.94, "stable_charges": [1, 0], "transition_levels": [{"charges": "+1/0", "rests_on": "a hydrogen-like model with r²SCAN's band mass", "above_valence_band_eV": 2.9, "below_conduction_band_eV": 0.04, "kind": "shallow donor"}], "formation_energy_with_fermi_level_at_valence_band_top_eV": {"+1": -0.68, "0": 2.23, "-1": 5.41}, "formation_energy_with_fermi_level_in_mid_gap_eV": 0.8, "growth_for_these_energies": {"favours_the_defect": "most", "chemical_potentials_from_elements_at_0_K_eV": {"Y": -3.0, "Mg": -1.29}, "in_equilibrium_with": ["the phases into which the crystal would decompose, in its place", "elemental Zn", "solid ZnSe from the Materials Project", "solid MgSe from the Materials Project", "solid Y₂Se₃ from the Materials Project"]}}, "bader_charges": {"method": "Bader's partition of r²SCAN+rVV10's density in our DFT code, on VASP's structures and spins, in units of e. They are usually much smaller than formal charges.", "by_the_cell's_charge": {"+1": {"guest": 1.95, "atom_that_it_replaces": 1.65, "nearest_neighbours": [{"element": "Se", "count": 4, "mean_charge": -1.19, "in_the_perfect_crystal": -1.25}]}}}, "second_code": {"method": "Our DFT code repeated the stable states in r²SCAN+rVV10 as single points on VASP's structures and spins, with its own PAW files and its own energies of the elements. It then searched each for a lower electronic state, with the spin free and the atoms held. The structures, the band edges, any change in a larger supercell and any hydrogen-like estimate are taken from the first calculation, so those aren't checked.", "formation_energy_from_the_elements_in_mid_gap": {"VASP_eV": -0.89, "dft_eV": -0.92, "difference_as_percent": -3.4}, "search_by_charge": {"+1": "It found no state more than 0.05 eV lower."}}}, "HSE06": {"method": {"name": "HSE06 supercell at one k-point, with the atoms relaxed from where r²SCAN+rVV10 left them after a search in PBEsol, and corrected for its size, with r²SCAN+rVV10's changes of energy in a larger supercell of 96 atoms", "program": "Our DFT code, after the semilocal runs in VASP 6.6.1, with our own scripts for the search, the relaxations and the size correction", "known_error": "As it's run here, 19 levels of single donors were 0.10 eV from measured ones on average, or 32% of their mean depth. It gave no value for 1 more, which may be the harder ones. The tests of the method as it's run here weren't blind: the calculation, and our rules for which values count, were refined after results on those cases had been seen, though nothing was fitted to them. With an earlier build of VASP, no larger supercell and the atoms held, a blind test missed our pass mark on 20 donors, whose depths were 0.13 eV from measured ones on average (59% of the mean depth)."}, "values": {"host_band_gap_eV": 2.94, "stable_charges": [1, 0], "transition_levels": [{"charges": "+1/0", "rests_on": "a hydrogen-like model with r²SCAN's band mass", "above_valence_band_eV": 2.9, "below_conduction_band_eV": 0.04, "kind": "shallow donor"}]}}, "DD-RSH-CAM": {"method": {"name": "DD-RSH-CAM supercell at one k-point, with the atoms relaxed from where r²SCAN+rVV10 left them after a search in PBEsol, and corrected for its size, with r²SCAN+rVV10's changes of energy in a larger supercell of 96 atoms", "program": "Our DFT code, after the semilocal runs in VASP 6.6.1, with our own scripts for the search, the relaxations and the size correction", "known_error": "As it's run here, 20 levels of single donors were 0.15 eV from measured ones on average, or 50% of their mean depth, and mostly too deep. The tests of the method as it's run here weren't blind: the calculation, and our rules for which values count, were refined after results on those cases had been seen, though nothing was fitted to them. With an earlier build of VASP, no larger supercell and the atoms held, a blind test missed our pass mark on 17 donors, whose depths were 0.19 eV from measured ones on average (79% of the mean depth)."}, "values": {"host_band_gap_eV": 3.75, "stable_charges": [1, -1], "further_charges_may_be_stable": true, "transition_levels": [{"charges": "+1/-1", "above_valence_band_eV": 3.69, "below_conduction_band_eV": 0.06}]}}}, "agreement": "The functionals r²SCAN+rVV10, HSE06 and DD-RSH-CAM agree that this defect can turn positive (a donor level), but not on whether it can also turn negative (an acceptor level): in r²SCAN+rVV10 and HSE06 it is stable at a charge of +1 and 0; in DD-RSH-CAM at +1 and −1. A level counts here however deep it is, and needn't dope the crystal. Further charges may be stable in DD-RSH-CAM. The one level that can be compared is (+1/0): r²SCAN+rVV10 and HSE06 make it shallow by the same hydrogen-like model, and differ by under 1% of the gap. These results aren't independent: the hybrids start from r²SCAN+rVV10's structures and spins, or from each other's, and try no other charge, and r²SCAN+rVV10 takes HSE06's band edges.", "formation_energy_from_the_elements_in_mid_gap": {"about": "The guest comes from its element at 0 K, and any atom that it replaces returns to its own, so no compound limits their chemical potentials. The Fermi level is in the middle of HSE06's gap, and each method has its own lowest charge there. The elements have r²SCAN's structures and magnetic orders in each method, but for weak moments and moves worth under 0.05 eV, and any change that r²SCAN found in a larger supercell is added in each. Unless it's noted otherwise, the r²SCAN and rev-vdW-DF2 values are VASP's, shifted by our DFT code's difference from it on single points in r²SCAN. The HSE06 value comes from the same code and supercells as its levels, with no dispersion forces. The rev-vdW-DF2 value comes from single points in VASP on r²SCAN's structures and spins, at each charge within 0.5 eV of the lowest in r²SCAN. HSE06's and rev-vdW-DF2's formation energies haven't been checked against measurements. HSE06's value rests on elemental Y, and a hybrid is poorly suited to a metal with partly filled d bands.", "r²SCAN+rVV10": {"program": "VASP, shifted towards our DFT code", "charge": 1, "energy_eV": -0.92}, "HSE06": {"program": "our DFT code", "charge": 1, "energy_eV": -0.96, "by_charge_with_fermi_level_at_valence_band_top_eV": {"+1": -2.43}}, "rev-vdW-DF2": {"program": "VASP, shifted towards our DFT code", "charge": 1, "energy_eV": -0.66}, "agreement": {"on_the_sign": "they agree", "spread_eV": 0.3, "spread_as_percent_of_the_mean_size": 35}}, "explaining_quantities": {"about": "These are for the first supercell, and the charges that came out stable, except those whose energy is only an estimate. Each functional relaxes from the last one's structure, and stops once it's predicted to gain under 8 meV more (16 in r²SCAN, after its first step), so distances may be a few hundredths of an Å off its own minimum, or still the last one's. One k-point can split bonds that should be equal, by as much as 6% for a soft centre in a narrow gap, and so a splitting of that size doesn't show a real distortion. A guest's move off its site may be false too. Orbitals are Kohn–Sham ones at the supercell's one k-point, which misses the band edges, and count from that functional's own valence-band top with no correction for the cell's charge, so they aren't transition levels. The nearest atoms needn't all be bonded.", "host_band_edges_on_r²SCAN+rVV10's_structure_with_the_mean_potentials_aligned": {"r²SCAN+rVV10": {"valence_band_top_eV": 0.0, "conduction_band_bottom_eV": 2.42}, "HSE06": {"valence_band_top_eV": -0.35, "conduction_band_bottom_eV": 2.6}}, "host_static_permittivity_in_r²SCAN_principal_values": [7.8, 8.1, 8.1], "r²SCAN+rVV10": {"moments_and_shares": "within VASP's atomic spheres", "nearest_atoms_of_the_replaced_atom_Å": {"Se": [2.55, 2.55, 2.55, 2.55]}, "by_charge": {"+1": {"nearest_atoms_Å": {"Se": [2.73, 2.73, 2.74, 2.74]}, "guest_off_its_site_Å": 0.02, "largest_move_of_a_host_atom_Å": 0.2, "the_cell's_moment_μB": 0, "highest_filled_orbital": {"eV": -0.29, "percent_on_the_guest": 1}, "lowest_empty_orbital": {"eV": 3.18, "percent_on_the_guest": 27}}}}, "HSE06": {"moments_and_shares": "Hirshfeld's and Voronoi's, in our DFT code", "nearest_atoms_of_the_replaced_atom_Å": {"Se": [2.54, 2.54, 2.54, 2.54]}, "by_charge": {"+1": {"nearest_atoms_Å": {"Se": [2.7, 2.7, 2.7, 2.7]}, "guest_off_its_site_Å": 0.02, "largest_move_of_a_host_atom_Å": 0.17, "the_cell's_moment_μB": 0, "highest_filled_orbital": {"eV": -0.32, "percent_on_the_guest": 0}, "lowest_empty_orbital": {"eV": 3.77, "percent_on_the_guest": 13}}}}, "DD-RSH-CAM": {"moments_and_shares": "Hirshfeld's and Voronoi's, in our DFT code", "nearest_atoms_of_the_replaced_atom_Å": {"Se": [2.54, 2.54, 2.54, 2.54]}, "by_charge": {"+1": {"nearest_atoms_Å": {"Se": [2.69, 2.69, 2.7, 2.7]}, "guest_off_its_site_Å": 0.02, "largest_move_of_a_host_atom_Å": 0.17, "the_cell's_moment_μB": 0, "highest_filled_orbital": {"eV": -0.33, "percent_on_the_guest": 0}, "lowest_empty_orbital": {"eV": 4.56, "percent_on_the_guest": 15}}, "-1": {"nearest_atoms_Å": {"Se": [2.71, 2.71, 2.73, 2.82], "Zn": [2.9]}, "guest_off_its_site_Å": 0.34, "largest_move_of_a_host_atom_Å": 1.36, "the_cell's_moment_μB": 0, "highest_filled_orbital": {"eV": 2.26, "percent_on_the_guest": 14}, "lowest_empty_orbital": {"eV": 4.67, "percent_on_the_guest": 10}}}}}, "structure": {"host": {"relaxed_in": "r²SCAN+rVV10", "relaxed_by": "our DFT code", "cell": {"a": 4.081, "c": 5.816}, "sites": [["Mg", "1a", 0, 0, 0], ["Zn", "1c", 0.5, 0.5, 0.5], ["Se", "2g", 0, 0.5, 0.2628]], "starting_structure": "an ordered model of a disordered alloy, made by putting other elements into a structure from the Materials Project or the Crystallography Open Database and relaxing it with the learned potential PET-OMat"}, "defect_in_r²SCAN+rVV10": {"supercell_vectors_Å": [[-4.081, -8.161, -5.816], [4.081, -8.161, 5.816], [-8.161, 4.081, 5.816]], "the_16_nearest_atoms_from_the_guest_by_charge_Å": {"+1": [["Se", -0.01, 2.19, 1.63], ["Se", -0.01, -2.19, 1.63], ["Se", 2.18, 0.0, -1.65], ["Se", -2.18, 0.0, -1.65], ["Mg", 4.14, 0.01, 0.02], ["Mg", 0.0, -4.14, -0.03], ["Mg", -0.01, 4.15, -0.04], ["Mg", -4.17, -0.01, -0.01], ["Zn", 2.1, -2.06, 2.95], ["Zn", 2.1, 2.06, 2.96], ["Zn", -2.12, 2.06, 2.96], ["Zn", -2.13, -2.07, 2.96], ["Zn", 2.05, -2.11, -2.99], ["Zn", 2.05, 2.11, -2.99], ["Zn", -2.07, -2.1, -2.99], ["Zn", -2.07, 2.1, -2.99]]}}}, "notes": {"on all the methods": ["Charges from +1 to −3 were calculated, in a supercell of 48 atoms whose images lie 10.8 Å apart. There, at one mean-value k-point, away from Γ, VASP relaxed 49 defect structures with PBEsol, and then, with r²SCAN+rVV10, the best at each charge that the defect held. A relaxation stops, often at its first step in the second functional, once it is predicted to gain under 4 meV more in the first or 8 meV in the second (16 after its first step), and that gain is counted. One that runs out of steps may have up to 50 meV left. The size correction (after Kumagai and Oba) uses a static permittivity of 7.8 to 8.1 by axis. Of the structures in PBEsol, 28 began from random distortions, at charges of +1, 0 and −1. Where PBEsol left other forms near the best there, the lowest few were relaxed in r²SCAN+rVV10 too. Last, six in PBEsol began from the best structure of a nearby charge. That stage found no clearly lower state that is counted.", "Only the nearest neighbours are listed, so longer bonds may be left out.", "Every value leaves out spin–orbit coupling, which in r²SCAN+rVV10 narrows the host's gap by 0.12 eV (5%).", "The host was relaxed with its symmetry kept. On a coarser k-mesh that both codes took, VASP's gap with the supercell's PAW files differs from our DFT code's in HSE06 by −0.015 eV (−0.5%), and in DD-RSH-CAM by −0.023 eV (−0.6%).", "DD-RSH-CAM's share of exact exchange comes from the electronic permittivity in r²SCAN, and wasn't made self-consistent. Fitted to the screening in the random-phase approximation on r²SCAN's bands, its inverse range is 1.19 Å⁻¹.", "The search can still miss a lower structure. In 91 settled defects of a random sample, twelve further random starting structures at each charge that they held lowered the least energy at some Fermi level by over 0.1 eV in 11, in r²SCAN's first supercell. The median of those falls was 0.4 eV (17% of the gap), and the largest 1.9 eV. Counting unstable charges too, 27 of 424 states fell by over 0.1 eV. This record's values include no such further random structures.", "To scale any error here, 0.1 eV is 3.4% of this crystal's gap in HSE06. The tests and other runs of ours that the methods' notes cite mostly used earlier builds of the programs."], "on r²SCAN+rVV10": ["Aligned by the mean electrostatic potential, HSE06's valence-band top lies 0.35 eV below r²SCAN+rVV10's, and its conduction-band bottom 0.18 eV above r²SCAN+rVV10's, whose gap is 2.42 eV with the supercell's settings. Unless it is said below, a deep level stays put while those edges move, so its depth changes by that edge's shift.", "With r²SCAN+rVV10, VASP also relaxed the states that are stable or nearly so in a larger supercell, of 96 atoms whose images lie 14.2 Å apart, and corrected them likewise. That changed their energies by +0.01 eV at +1, +0.05 eV at 0 and +0.12 eV at −1. The results include those changes, while the structures are the first cell's. Any other charge takes the change of the nearest one that was repeated. Counting from the valence-band top, the first cell alone gave (+1/0) shallow, about 0.038 eV from the conduction-band bottom by a hydrogen-like model.", "The level (+1/0) is shallow: no deeper state of its electron was found by a search that began in PBEsol, and a hydrogen-like model with a calculated band mass of 0.18 free-electron masses binds it by roughly 0.038 eV. No negative state was found to be stable in the gap (though the crossing (+1/−1) lies only 0.10 eV inside the conduction band).", "At a charge of +1, it has 4 Se at 2.73 Å, where Mg had 4 Se at 2.55 Å.", "At a charge of −1 it or the atoms near it can rearrange, but the best such structure that was found misses being stable by 0.24 eV where it comes nearest: it has 4 Se at 2.74 to 2.85 Å and 1 Zn at 2.83 Å, where Mg had 4 Se at 2.55 Å, and lies 0.3 Å off the site, and one Zn atom has moved 1.5 Å towards the defect's site.", "These energies put the crystal 29 meV per atom above its competing phases of other formulas, which is within the functional's error, so it is taken as level with them, which narrows the chemical potentials' range or fixes them.", "With the Fermi level at the valence-band top, the formation energy is 9.50 eV at a charge of −2 and 12.87 eV at −3. By these runs those charges are never stable, and in a larger cell the defect may not keep them.", "With the Fermi level less than 0.68 eV above the valence-band top its energy is below zero, so it would form until it had pushed the Fermi level back.", "HSE06 often makes so wide a gap too narrow, by a few tenths of an eV or, in the widest, by over 2 eV, so levels may lie further from one edge or both than is given, and one just inside the true gap may be missed. The edges' error also passes into the formation energies of charged states, and of those with a shallow or localised carrier.", "The chemical potentials rest on energies at 0 K in r²SCAN+rVV10, by our DFT code, of the elements, the host and any competing phases, each relaxed within its symmetry and searched for lower magnetic states in small cells. Those phases were picked from lists of known and predicted crystals by earlier calculations and learned potentials' estimates, so one may have been missed. Unmeasured cells that seem to be only the host with a little of the guest weren't counted."], "on HSE06": ["Our DFT code then relaxed the perfect cell and six of the defect's structures in HSE06, on the same lattice but without dispersion forces. The perfect cell's atoms moved by up to 0.01 Å, which gained 0.00 eV, and the defect's structures were given the same moves beforehand. The valence-band top and the gap of 2.94 eV are HSE06's by our DFT code for the crystal's own cell, whose atoms were relaxed likewise, but on a k-mesh and with its symmetry kept. That hardly changed the gap.", "At each structure's end our DFT code searched for a lower electronic state, with the net spin free. The atoms were held in that search, so it can miss a state that is lower only once they have moved. For the states that count it found none more than 0.03 eV lower.", "With r²SCAN+rVV10, VASP also relaxed the states that are stable or nearly so in a larger supercell, of 96 atoms whose images lie 14.2 Å apart, and corrected them likewise. That changed their energies by +0.01 eV at +1, +0.05 eV at 0 and +0.12 eV at −1. HSE06 wasn't run in that cell, and its energies at those charges are given the same changes. Any other charge takes the change of the nearest one that was repeated.", "As the Fermi level rises through the gap, the defect's charge goes from +1 to 0. (+1/0) is shallow: no deeper state of its electron was found, and a hydrogen-like model with a calculated band mass of 0.18 free-electron masses binds it by roughly 0.038 eV. No negative state was found to be stable in the gap (though the crossing (+1/−1) lies only 0.20 eV inside the conduction band).", "Counting from the valence-band top, the study from r²SCAN+rVV10's energies, in the same gap, has (+1/0) shallow, about 0.038 eV from the conduction-band bottom by a hydrogen-like model.", "At a charge of +1, it has 4 Se at 2.70 Å, where Mg had 4 Se at 2.55 Å.", "At a charge of −1 it can rearrange, but the best such structure that was found misses being stable by 0.45 eV where it comes nearest: it has 4 Se at 2.71 to 2.82 Å and 1 Zn at 2.85 Å, where Mg had 4 Se at 2.55 Å, and lies 0.3 Å off the site, and one Zn atom has moved 1.4 Å towards the defect's site.", "The defect's own relaxation in HSE06 gained 0.02 eV at +1, 0.18 eV at 0, 0.02 eV at −1, 0.03 eV at −2 and 0.02 eV at −3.", "A shallow level's depth isn't the hybrid's own, since the model takes the mass and permittivity that the study in r²SCAN used. HSE06 often makes so wide a gap too narrow, by a few tenths of an eV or, in the widest, by over 2 eV, so levels may lie further from one edge or both than is given, and one just inside the true gap may be missed."], "on DD-RSH-CAM": ["Our DFT code then relaxed the perfect cell and six of the defect's structures in DD-RSH-CAM, on the same lattice but without dispersion forces. The perfect cell's atoms moved by up to 0.02 Å, which gained 0.04 eV, and the defect's structures were given the same moves beforehand. The valence-band top and the gap of 3.75 eV are DD-RSH-CAM's by our DFT code for the crystal's own cell, whose atoms were relaxed likewise, but on a k-mesh and with its symmetry kept. That widened the gap by 0.01 eV. DD-RSH-CAM's share of exact exchange falls from 100% at short range to 19% at long range, which is the inverse of the crystal's electronic permittivity, and is half way between at 0.4 Å.", "At each structure's end our DFT code searched for a lower electronic state, with the net spin free. The atoms were held in that search, so it can miss a state that is lower only once they have moved. For the states that count it found none more than 0.03 eV lower.", "With r²SCAN+rVV10, VASP also relaxed the states that are stable or nearly so in a larger supercell, of 96 atoms whose images lie 14.2 Å apart, and corrected them likewise. That changed their energies by +0.01 eV at +1, +0.05 eV at 0 and +0.12 eV at −1. DD-RSH-CAM wasn't run in that cell, and its energies at those charges are given the same changes. Any other charge takes the change of the nearest one that was repeated.", "As the Fermi level rises through the gap, the defect's charge goes from +1 to −1. (+1/−1) lies 3.69 eV above the valence-band top and 0.06 eV below the conduction-band bottom. It takes more than one electron at once, but there the charge 0 lies 0.03 eV higher by a hydrogen-like estimate, so near that a negative U isn't shown.", "Counting from the valence-band top, the study from r²SCAN+rVV10's energies, in HSE06's gap of 2.9 eV, has (+1/0) shallow, about 0.038 eV from the conduction-band bottom by a hydrogen-like model.", "At a charge of +1, it has 4 Se at 2.70 Å, where Mg had 4 Se at 2.54 Å. At a charge of −1, it has 4 Se at 2.71 to 2.82 Å and 1 Zn at 2.90 Å, where Mg had 4 Se at 2.54 Å, and lies 0.3 Å off the site, and one Zn atom has moved 1.4 Å towards the defect's site.", "The defect's own relaxation in DD-RSH-CAM gained 0.02 eV at +1, 0.24 eV at 0, 0.03 eV at −1, 0.07 eV at −2 and 0.06 eV at −3.", "A charge of 0 came out stable in r²SCAN, and here its energy is only an estimate, so the level that skips it may be false.", "The level (+1/−1) lies so near the conduction-band bottom that the charge −1 may not be stable.", "This Y has its usual valence at a charge of +1, so at −1 the last electrons may be trapped on the host's atoms beside it."]}, "run_times": ["HSE06 single point, with a search for lower states, in our DFT code (48 atoms): 129 s on 8 vCPUs (AMD EPYC).", "HSE06 relaxation, with a search for lower states, in our DFT code, 8 runs (48 atoms): 86 to 798 s each on 8 vCPUs (AMD EPYC, Intel Xeon).", "HSE06 band edges of the host in our DFT code (4 atoms): 5 s on 16 vCPUs (AMD EPYC).", "HSE06 relaxation of the host's own cell in our DFT code (4 atoms): 27 s on 8 vCPUs (Intel Xeon).", "HSE06 band edges of the host in our DFT code (4 atoms): 19 s on 8 vCPUs (Intel Xeon).", "DD-RSH-CAM single point, with a search for lower states, in our DFT code (48 atoms): 221 s on 8 vCPUs (AMD EPYC).", "DD-RSH-CAM relaxation, with a search for lower states, in our DFT code, 7 runs (48 atoms): 173 to 1,217 s each on 8 vCPUs (AMD EPYC, Intel Xeon).", "DD-RSH-CAM band edges of the host in our DFT code (4 atoms): 6 s on 16 vCPUs (AMD EPYC).", "DD-RSH-CAM relaxation of the host's own cell in our DFT code (4 atoms): 16 s on 8 vCPUs (Intel Xeon).", "DD-RSH-CAM band edges of the host in our DFT code (4 atoms): 14 s on 8 vCPUs (Intel Xeon).", "HSE06 single point of a reference in our DFT code, 2 runs (2 atoms): 17 to 20 s each on 8 vCPUs (AMD EPYC).", "r²SCAN+rVV10 single point, with a search for lower states, in our DFT code, 2 runs (48 atoms): 41 to 42 s each on 8 vCPUs (AMD EPYC).", "r²SCAN+rVV10 single point of a reference in our DFT code, 2 runs (2 atoms): 5 to 9 s each on 8 vCPUs (AMD EPYC, Intel Xeon)."]}